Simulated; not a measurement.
{"formula": "MoRu6Al5", "space_group": "Cmmm", "property": "optical response and colour of a metal", "method": {"name": "r²SCAN", "program": "dft", "known_error": "In our tests on 21 metals, its reflectance near 633 nm missed the measured one by 4 percentage points in the median, but by 19 to 28 in copper, TiN and AuAl₂, and in an earlier test by 38 in VN."}, "notes": ["The spectrum is that of independent particles, without local fields or spin–orbit coupling. The free electrons' damping isn't calculated, but taken as 0.1 eV. The transitions between bands are smeared by 0.1 eV, and their lifetimes, which would smooth peaks and dips, are left out.", "A reflectance is a flat surface's at normal incidence, and the colour is that of its mirror reflection in daylight. They and ε are means over polarisations. The film is free-standing and has that mean ε, and the sunlight is AM1.5G. The sphere is far smaller than the wavelength, and a value for a range is a mean over photon energy.", "The lowest plasmon is taken as the first energy at which ε₁ rises through zero with an ε₂ under 2, or under 5 if that zero is sharp. The strongest peak of energy loss can lie far higher. Over 8 eV ε₁ often grazes zero, so the plasmon can be many eV wide, and another zero could have counted. Its energy hasn't been tested against measurement."], "values": {"unscreened_plasma_energy_of_free_electrons_eV": 4.41, "least_unscreened_plasma_energy_over_polarisations_eV": 4.13, "polarisation_of_plasmon_and_onset": "along a", "lowest_plasmon_eV": 22.51, "interband_onset_eV": null, "reflectance_percent": {"450 nm": 53, "550 nm": 50, "633 nm": 47, "650 nm": 46}, "permittivity_at_633_nm": {"ε1": 13, "ε2": 18}, "interband_ε2": {"0.5 eV": 47, "0.75 eV": 25, "1 eV": 17, "1.25 eV": 13, "1.5 eV": 12, "2 eV": 18, "3 eV": 21, "5 eV": 8.5}, "colour_CIELAB": {"L*": 76, "a*": -1, "b*": -4, "C*": 4}, "sunlight_absorbed_by_an_opaque_piece_percent": 47, "daylight_through_a_10_nm_film_percent": 20, "width_of_hyperbolic_range_eV": 0.0, "absorption_of_a_small_sphere_in_water_um2_per_um3": {"400 to 700 nm": 9.2, "700 to 1350 nm": 7.2}, "mean_interband_ε2_from_800_to_2500_nm": 19}, "structure": {"cell": {"a": 4.249, "b": 12.706, "c": 6.012}, "sites": [["Mo", "2a", 0, 0, 0], ["Ru", "4l", 0, 0.5, 0.2518], ["Ru", "8n", 0, 0.1665, 0.2513], ["Al", "2d", 0, 0, 0.5], ["Al", "4i", 0, 0.3322, 0], ["Al", "4j", 0, 0.3341, 0.5]], "relaxed_in": "r²SCAN", "starting_structure": "a guess, made by putting other elements into a known structure and scaling its cell"}, "ground_state": {"method": "r²SCAN", "program": "dft", "energy_above_hull_meV_per_atom": 0, "magnetic_order": "none"}, "notes_on_the_results": {"notes": ["The free electrons' plasma energy is 4.41 eV (4.6 along a, 4.1 along b and 4.5 along c). The plasmon is given for light polarised along a, where the crystal conducts best. That polarisation's ε₁ first rises through zero at 1.23 eV, but with an ε₂ of 11 that is too damped to count as a plasmon. The lowest zero that is sharp, or has little loss, is the plasmon at 22.51 eV.", "Up to 8 eV, the mean ε₂ of the transitions between bands has a local peak of 24 at 2.6 eV. For light polarised along a, the ε₂ of the transitions between bands is already over 1 at 0.3 eV, the lowest energy that is looked at, so no onset is given. A clear window, in which it stays under 1 just above the plasmon, is looked for only where the plasmon lies under 5 eV.", "At 633 nm, depending on the polarisation, it reflects 48% along a, 45% along b and 46% along c, a contrast of 2 points by the unrounded values.", "Between 0.5 and 5 eV, a small sphere of it in water absorbs with its most prominent peak at 1.29 eV, where its cross-section for each volume is 9.6 μm² per μm³ and ε is 2.4 + 9.9i for the polarisation that absorbs most. By 5 eV that cross-section has risen further, to 63. The sphere's plasmon needs ε₁ near −3.5 and a small ε₂.", "From 6.34 eV to 6.96 eV, ε₁ is negative for one polarisation and positive for another, and that is the widest of several such stretches. But to count as hyperbolic it has to be larger in size than ε₂ in both, and no such range is 0.05 eV wide. Within that stretch it comes nearest at 6.64 eV, where ε is 0.42 + 6.0i along a, −0.51 + 6.4i along b and 0.97 + 7.3i along c."]}, "run_times": {"this_property": ["r²SCAN single point with independent-particle optics (12 atoms, 420 k-points, 150 bands, k·p interpolation between the k-points): 2.2 min on 4 vCPUs (Intel Xeon)."]}}